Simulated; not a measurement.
{"material": "amorphous N₅₃Si₄₂O₅ at 2.909 g/cm³", "nominal_atomic_percent": {"N": 53.0, "O": 5.0, "Si": 42.0}, "how_its_cells_were_made": "Learned potentials (NEPs) cooled 6 melts of about 100 atoms (starting temperature 4700 to 5700 K) at 33 to 40 K/ps, at the stated density. Of several coolings of each, the amorphous one of lowest energy was annealed by the learned potential PET-MAD. The amorphous ones were 1 from NEP89 and 5 from the NEP fitted to PBEsol. VASP, in r²SCAN+rVV10 without spin, then relaxed each glass's atoms at 0 K. Springs hindered gas molecules from forming while it was hot. The density is an input. So fast a quench leaves far more dangling bonds than a real film has, and the composition may really crystallise or unmix.", "cell": "Number 1 of 6. One cell's values scatter about the glass's.", "atoms_in_the_cell": {"N": 52, "O": 5, "Si": 41}, "structure": {"method": "A learned potential's quench, last relaxed in r²SCAN+rVV10 by our DFT code.", "cubic_cell_side_angstrom": 10.381, "positions_angstrom": {"N": [[4.67, 4.43, 10.32], [9.07, 5.62, 7.56], [6.77, 0.63, 1.19], [1.47, 6.43, 7.21], [6.18, 7.59, 6.98], [1.42, 2.7, 6.3], [9.63, 0.96, 6.98], [5.46, 6.73, 3.97], [10.32, 6.46, 2.31], [7.9, 9.39, 8.53], [5.61, 3.98, 4.68], [10.29, 1.12, 4.48], [2.39, 2.19, 3.71], [4.09, 3.37, 7.54], [8.91, 9.34, 0.81], [7.82, 10.21, 3.39], [2.48, 7.48, 3.12], [3.31, 9.71, 3.59], [5.13, 10.26, 7.83], [1.84, 2.93, 0.97], [6.02, 5.39, 1.73], [9.15, 7.01, 10.25], [1.22, 0.22, 0.51], [3.58, 7.91, 5.81], [10.04, 8.93, 3.05], [3.5, 4.71, 2.72], [8.94, 9.19, 5.55], [3.02, 8.95, 9.29], [5.7, 7.85, 9.39], [9.37, 1.42, 1.92], [9.31, 1.3, 9.64], [10.06, 6.5, 4.97], [8.07, 5.2, 3.54], [0.62, 3.99, 3.62], [2.51, 1.32, 8.69], [7.14, 5.44, 9.39], [9.82, 4.21, 9.91], [10.38, 9.23, 8.9], [7.48, 3.16, 0.47], [6.25, 4.99, 7.11], [4.02, 6.21, 8.36], [5.32, 9.19, 1.91], [3.75, 7.06, 0.98], [7.07, 0.95, 6.02], [8.23, 3.48, 5.64], [2.11, 4.0, 8.89], [4.0, 0.81, 0.19], [7.66, 7.71, 2.28], [3.73, 5.29, 5.69], [5.87, 9.38, 5.16], [8.05, 2.98, 8.02], [1.04, 9.05, 5.4]], "O": [[4.67, 1.43, 2.71], [4.22, 1.15, 5.44], [7.31, 2.59, 3.16], [1.16, 7.99, 0.65], [1.7, 5.46, 0.75]], "Si": [[1.15, 4.17, 10.29], [7.87, 4.42, 7.08], [1.41, 9.16, 9.93], [7.11, 9.39, 1.95], [10.06, 8.21, 4.64], [8.91, 5.62, 9.35], [8.93, 8.53, 9.63], [8.69, 2.88, 9.6], [4.32, 5.42, 1.34], [1.56, 6.83, 1.73], [6.42, 4.51, 0.28], [6.27, 8.92, 8.18], [9.9, 0.48, 0.63], [0.02, 6.13, 6.62], [0.98, 2.54, 4.68], [3.75, 4.48, 8.86], [7.28, 3.79, 4.22], [5.44, 0.36, 6.18], [9.49, 0.29, 3.21], [2.49, 8.58, 4.59], [7.47, 9.93, 5.02], [2.36, 1.48, 0.14], [9.34, 7.82, 1.75], [7.69, 1.97, 1.72], [10.27, 10.34, 5.76], [3.63, 1.01, 3.88], [2.39, 2.74, 7.65], [4.05, 7.59, 9.69], [8.27, 2.02, 6.6], [6.88, 6.33, 2.89], [4.46, 5.21, 4.13], [3.05, 6.51, 6.72], [5.1, 0.48, 1.45], [3.79, 0.15, 8.93], [9.87, 5.39, 3.58], [2.13, 3.53, 2.65], [5.96, 6.37, 8.22], [3.91, 8.35, 2.46], [9.29, 0.12, 8.39], [5.31, 7.8, 5.46], [4.95, 4.21, 6.3]]}}, "density": {"method": "It's an input.", "g_per_cm3": 2.91}, "pressure": {"method": "The static pressure at that density, in r²SCAN+rVV10 by our DFT code.", "known_error": "It was within 1.5 GPa of VASP's in 19 films. It depends on the quench, and isn't a prediction of a deposited film's stress.", "gpa": -5.0}, "thermal_conductivity": {"method": "Calculated by the harmonic theory of Allen and Feldman, in r²SCAN+rVV10 without spin, by our plane-wave PAW DFT code. That relaxed the cell's atoms again at its volume, to 0.003 eV/Å, and found its force constants by perturbation theory, at 500 eV and the k-point (¼, ¼, ¼). They were interpolated to 4×4×4 wavevectors. The long-ranged forces of the Born charges are left out in this cell, where the filled and empty levels at that k-point, which may be a defect's, lie within 0.5 eV, and the levels there are smeared by 0.05 eV. A mode's diffusivity sums its couplings to the others by the heat flux, and we gave that sum's delta function a Gaussian's standard deviation of 1.8 meV, which is four spacings of the lower half of the modes. The modes have Bose–Einstein statistics, and the structure is frozen at every temperature. Anharmonicity, the long free paths of sound waves, any electrons' heat and a film's interfaces are left out.", "known_error": "It failed its check, and can read far too low. For 17 films of silicon nitride, silicon and carbon at room temperature, it gave a median 0.7 of the measured value, and 0.4 to 1.0 for eight in ten. It told them apart no better than one constant does. Hydrogenated silicon came out at a third of the measured value, and a bulk diamond-like carbon at under a tenth. Three carbon films read 0.8 to 1.5 at room temperature, and 0.4 to 0.9 at 100 K.", "cautions": ["Some of these results are doubtful; see the notes after them."], "at_300_k_w_per_m_k": 1.3, "along_x_y_and_z_at_300_k_w_per_m_k": [1.31, 1.28, 1.31], "by_temperature_w_per_m_k": {"100 K": 0.482, "150 K": 0.784, "200 K": 1.01, "250 K": 1.18, "300 K": 1.3, "400 K": 1.46, "500 K": 1.54, "600 K": 1.6}, "notes_on_the_results": {"cautions": ["In this cell, halving or doubling the Gaussian changes the value at 100 K by 15%."]}}, "run_times": ["r²SCAN+rVV10 relaxation, perturbation theory and Allen–Feldman sums in our DFT code (98 atoms): 610 s on 16 vCPUs (AMD EPYC)."]}